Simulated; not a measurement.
{"formula": "CoRhP", "space_group": "P4/nmm", "property": "Bader charges", "method": {"name": "r²SCAN, with Bader's analysis of the density", "program": "our DFT code", "known_error": "In our tests on over 100 crystals, our DFT code's and VASP's mean charges of an element differed by 0.01 e in the median, and by about 0.3 e at most, in perchlorates, where our DFT code's match a calculation with all the electrons."}, "notes": ["A Bader charge is not an oxidation state: in a salt it's usually smaller, and in an alloy it also counts how the atoms share the space.", "Our own script averages the atoms' charges, and gives any maximum of the density on a bond between two like atoms of a non-metal or metalloid to those atoms.", "Electrons between the atoms, as in an electride, count as an atom's unless the density has a maximum there.", "The remaining notes are on the crystal's structure and ground state.", "r²SCAN puts the magnetic metals Cr, Fe and Co too low in energy beside many of their compounds, so one that has been made can seem unstable, most of all where that element is among its competing phases.", "r²SCAN can give a metal moments that are too large, or that the real one lacks, and can choose the wrong order."], "structure": {"origin_choice": 2, "cell": {"a": 3.531, "c": 5.681}, "sites": [["Co", "2a", 0.75, 0.25, 0], ["Rh", "2c", 0.25, 0.25, 0.3712], ["P", "2c", 0.25, 0.25, 0.765]], "relaxed_in": "r²SCAN", "starting_structure": "a calculated one from the Alexandria database"}, "values": {"mean_charges_e": {"Co": 0.19, "Rh": 0.02, "P": -0.21}, "mean_basin_volumes_Å3": {"Co": 9.2, "Rh": 14.3, "P": 11.9}}, "ground_state": {"method": "r²SCAN", "program": "our DFT code", "energy_above_hull_meV_per_atom": 47, "magnetic_order": "antiferromagnetic"}, "run_times": {"this_property": ["Our DFT code, r²SCAN single point with Bader charges (12 atoms, 588 k-points, spin-polarised): 25 s on 16 vCPUs (AMD EPYC)."]}}